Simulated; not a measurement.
{"formula": "Sc4Te5Se", "space_group": "C2/m", "property": "surface energy and work function", "of": {"face": "(2 0 -1)", "termination": "half a plane of Te, with 2 Sc at 1.70 Å beneath it as cut"}, "method": {"name": "r²SCAN+rVV10 on a slab", "program": "dft", "known_error": "In our r²SCAN tests, work functions were 0.2 eV too low on average and up to 0.7 (37 faces of 16 crystals), and five elements' mean surface energies within 21% of measurement; compounds' are untested."}, "notes": ["The surface stress is rough: in our test on one face of a metal, it went from 0.8 to 1.9 N/m with the mesh and the thickness.", "The cut leaves half of one plane on each side, and a face that ends in a whole plane can have very different values.", "The cut breaks 9.4 Sc–Te (2.89 to 2.91 Å) bonds per nm², for the two new faces together.", "The slab is bare and stoichiometric. A learned potential (PET-OMat) chose its cut and starting positions, from which r²SCAN+rVV10 relaxed it. A reconstruction may have been missed, and no other thickness was tried.", "The values leave out spin–orbit coupling."], "structure": {"cell": {"a": 17.683, "b": 4.023, "c": 8.208, "beta": 102.94}, "sites": [["Sc", "4i", 0.1662, 0, 0.5882], ["Sc", "4i", 0.4974, 0, 0.2512], ["Te", "2a", 0, 0, 0], ["Te", "4i", 0.335, 0, 0.6698], ["Te", "4i", 0.3349, 0, 0.1662], ["Se", "2c", 0, 0, 0.5]], "relaxed_in": "r²SCAN+rVV10", "starting_structure": "a calculated one from the Alexandria database", "slab": {"atoms": 40, "thickness_A": 13.3, "surface_cell": {"a": 8.05, "b": 10.82, "gamma": 79.3}}}, "values": {"surface_energy_J_per_m2": 0.62, "work_function_eV": 5.34, "tensile_surface_stress_averaged_over_directions_N_per_m": -0.1, "outer_atoms_move_out_from_slab_middle_A": {"Te": 0.0}}, "ground_state": {"method": "r²SCAN+rVV10", "program": "dft", "energy_above_hull_meV_per_atom": 90, "magnetic_order": "none"}, "run_times": {"this_property": ["The learned potential PET-OMat, first guess at the structure, which DFT may not use (10 atoms): 10 s on 4 vCPUs (AMD EPYC).", "The learned potential PET-OMat, screening and relaxations of candidate slabs, 3 runs (at most 112 atoms): from 63 s (1 face) to 5.3 min (17 faces) on 16 vCPUs (AMD EPYC), summing to 7.7 min.", "r²SCAN+rVV10 relaxation in a fixed cell (20 atoms, 45 k-points, cell with vacuum, 4 steps): 60 s on 4 vCPUs (AMD EPYC 9R45).", "r²SCAN+rVV10 relaxation in a fixed cell (40 atoms, 20 k-points, cell with vacuum, 4 steps): 71 s on 16 vCPUs (AMD EPYC).", "r²SCAN+rVV10 relaxation in a fixed cell (40 atoms, 20 k-points, cell with vacuum, 4 steps): 5 s on one H100 GPU.", "r²SCAN+rVV10 single point, 2 runs: 2.7 min (10 atoms, 784 k-points) and 3.6 min (20 atoms, 98 k-points, cell with vacuum) on 4 vCPUs (Intel Xeon).", "r²SCAN+rVV10 single point, 3 runs: from 47 s (20 atoms, 350 k-points) to 85 s (40 atoms, 35 k-points, cell with vacuum) on 16 vCPUs (AMD EPYC), summing to 3.6 min.", "r²SCAN+rVV10 single point (20 atoms, 378 k-points): 6 s on one H100 GPU.", "Together these used 3.8 vCPU-hours and 11 s of an H100.", "These runs were for 3 cuts of its faces together."]}}